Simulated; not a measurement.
{"formula": "La4YS4", "space_group": "I4/m", "property": "Bader charges", "method": {"name": "r²SCAN+rVV10, with Bader's analysis of the density", "program": "our DFT code", "known_error": "In our tests on over 100 crystals, our DFT code's and VASP's mean charges of an element differed by 0.01 e in the median, and by about 0.3 e at most, in perchlorates, where our DFT code's match a calculation with all the electrons."}, "notes": ["A Bader charge is not an oxidation state: in a salt it's usually smaller, and in an alloy it also counts how the atoms share the space.", "Our own script averages the atoms' charges, and gives any maximum of the density on a bond between two like atoms of a non-metal or metalloid to those atoms.", "Electrons between the atoms, as in an electride, count as an atom's unless the density has a maximum there."], "structure": {"cell": {"a": 9.048, "c": 5.859}, "sites": [["La", "8h", 0.2014, 0.4025, 0], ["Y", "2a", 0, 0, 0], ["S", "8h", 0.0958, 0.7087, 0]], "relaxed_in": "r²SCAN+rVV10", "starting_structure": "a calculated one from the Alexandria database"}, "values": {"mean_charges_e": {"La": 1.4, "Y": 0.92, "S": -1.63}, "mean_basin_volumes_Å3": {"La": 25.0, "Y": 28.9, "S": 27.7}}, "ground_state": {"method": "r²SCAN+rVV10", "program": "our DFT code", "energy_above_hull_meV_per_atom": 81, "magnetic_order": "none"}, "run_times": {"this_property": ["Our DFT code, r²SCAN+rVV10 single point with Bader charges (9 atoms, 360 k-points): 11 s on 16 vCPUs (AMD EPYC)."]}}